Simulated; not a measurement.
{"formula": "InP", "space_group": "F-43m", "property": "a dopant's or impurity's charge states, levels and formation energy", "of": {"defect": "interstitial Mn"}, "series": ["Guests between the atoms in InP (F-43m)", "Mn between the atoms in different crystals"], "results": {"r²SCAN+rVV10": {"method": {"name": "r²SCAN+rVV10 supercell at one k-point, searched from several starting structures in PBEsol, corrected for its size, and set against HSE06's band edges, with the energies of the states that are stable or nearly so from a larger supercell of 128 atoms at four k-points", "program": "VASP 6.6.1 for the supercells and the alignment of the band edges, and our DFT code for the host's permittivities, gap in HSE06 and competing phases, with our own scripts for the search, the relaxations and the size correction", "known_error": "As it's run here, against 10 measured levels of interstitials (all in Si or Ge), this method was 0.08 eV off on average, or 7% of the gap (18% at worst), where guessing mid-gap is 27% off. Any that it didn't find in the gap (2) count as at its edge. That passed our mark. The tests of the method as it's run here weren't blind: the calculation, and our rules for which values count, were refined after results on those cases had been seen, though nothing was fitted to them. Formation energies were checked only for 8 interstitial 3d metals in Si, and were 0.43 eV (16%) from measured ones on average, and mostly too low.", "formation_energies": "They are VASP's, all lowered by 0.02 eV, which is our DFT code's difference from it on single points at a charge of +2, each with its own elements. That is because VASP's PAW files here are lighter."}, "values": {"host_band_gap_in_HSE06_eV": 1.42, "stable_charges": [2, 1, 0], "further_charges_may_be_stable": true, "transition_levels": [{"charges": "+2/+1", "above_valence_band_eV": 1.4, "below_conduction_band_eV": 0.01}, {"charges": "+1/0", "above_valence_band_eV": null, "below_conduction_band_eV": null}], "formation_energy_with_fermi_level_at_valence_band_top_eV": {"+2": -0.22, "+1": 1.18, "0": null}, "formation_energy_with_fermi_level_in_mid_gap_eV": 1.2, "growth_for_these_energies": {"favours_the_defect": "most", "chemical_potentials_from_elements_at_0_K_eV": {"Mn": -0.64}, "in_equilibrium_with": ["elemental In", "solid Mn₂P (structure by analogy)"]}, "unpaired_electrons": {"+2": 5, "+1": 4}}, "bader_charges": {"method": "Bader's partition of r²SCAN+rVV10's density in our DFT code, on VASP's structures and spins, in units of e. They are usually much smaller than formal charges.", "by_the_cell's_charge": {"+2": {"guest": 0.98, "nearest_neighbours": [{"element": "P", "count": 4, "mean_charge": -1.07, "in_the_perfect_crystal": -0.97}]}, "+1": {"guest": 0.77, "nearest_neighbours": [{"element": "P", "count": 4, "mean_charge": -1.06, "in_the_perfect_crystal": -0.97}]}}}, "second_code": {"method": "Our DFT code repeated the stable states in r²SCAN+rVV10 as single points on VASP's structures and spins, with its own PAW files and its own energies of the elements. It then searched each for a lower electronic state, with the spin free and the atoms held. The structures, the band edges, any change in a larger supercell and any hydrogen-like estimate are taken from the first calculation, so those aren't checked.", "levels_above_valence_band": {"(+2/+1)": {"VASP_eV": 1.4, "dft_eV": 1.39, "difference_as_percent_of_the_gap": -0.6}}, "formation_energy_from_the_elements_in_mid_gap": {"VASP_eV": 0.58, "dft_eV": 0.55, "difference_as_percent": -4.0}, "search_by_charge": {"+2": "It found no state more than 0.05 eV lower.", "+1": "It found no state more than 0.05 eV lower."}}}, "HSE06": {"method": {"name": "HSE06 supercell at one k-point, with the atoms relaxed from where r²SCAN+rVV10 left them after a search in PBEsol, and corrected for its size, with r²SCAN+rVV10's changes of energy in a larger supercell of 128 atoms at four k-points", "program": "Our DFT code, after the semilocal runs in VASP 6.6.1, with our own scripts for the search, the relaxations and the size correction", "known_error": "As it's run here, against 9 measured levels of interstitials (all in Si or Ge), this method was 0.13 eV off on average, or 12% of the gap (28% at worst), where guessing mid-gap is 26% off. Any that it didn't find in the gap (2) count as at its edge. That missed our pass mark, since it lacked over a fifth of the levels. It gave no value for 1 more. The tests of the method as it's run here weren't blind: the calculation, and our rules for which values count, were refined after results on those cases had been seen, though nothing was fitted to them."}, "values": {"host_band_gap_eV": 1.41, "stable_charges": null, "transition_levels": [{"charges": "+2/+1", "above_valence_band_eV": null, "below_conduction_band_eV": null}, {"charges": "+1/0", "above_valence_band_eV": null, "below_conduction_band_eV": null}]}}, "DD-RSH-CAM": {"method": {"name": "DD-RSH-CAM supercell at one k-point, with the atoms relaxed from where r²SCAN+rVV10 left them after a search in PBEsol, and also from where the other hybrid did, and corrected for its size, with r²SCAN+rVV10's changes of energy in a larger supercell of 128 atoms at four k-points", "program": "Our DFT code, after the semilocal runs in VASP 6.6.1, with our own scripts for the search, the relaxations and the size correction", "known_error": "As it's run here, against 9 measured levels of interstitials (all in Si or Ge), this method was 0.23 eV off on average, or 20% of the gap (54% at worst), and mostly too high, where guessing mid-gap is 26% off. Any that it didn't find in the gap (2) count as at its edge. That missed our pass mark, since it lacked over a fifth of the levels. It gave no value for 1 more. The tests of the method as it's run here weren't blind: the calculation, and our rules for which values count, were refined after results on those cases had been seen, though nothing was fitted to them."}, "values": {"host_band_gap_eV": 1.45, "stable_charges": null, "transition_levels": [{"charges": "+2/+1", "above_valence_band_eV": null, "below_conduction_band_eV": null}, {"charges": "+1/0", "above_valence_band_eV": null, "below_conduction_band_eV": null}]}}}, "agreement": "This defect has settled charges or levels only in r²SCAN+rVV10, so no other functional confirms them.", "formation_energy_from_the_elements_in_mid_gap": {"about": "The guest comes from its element at 0 K, and any atom that it replaces returns to its own, so no compound limits their chemical potentials. The Fermi level is in the middle of HSE06's gap, and each method has its own lowest charge there. The elements have r²SCAN's structures and magnetic orders in each method, but for weak moments and moves worth under 0.05 eV, and any change that r²SCAN found in a larger supercell is added in each. Unless it's noted otherwise, the r²SCAN and rev-vdW-DF2 values are VASP's, shifted by our DFT code's difference from it on single points in r²SCAN. The HSE06 value comes from the same code and supercells as its levels, with no dispersion forces. The rev-vdW-DF2 value comes from single points in VASP on r²SCAN's structures and spins, at each charge within 0.5 eV of the lowest in r²SCAN. HSE06's and rev-vdW-DF2's formation energies haven't been checked against measurements.", "r²SCAN+rVV10": {"program": "VASP, shifted towards our DFT code", "charge": 2, "energy_eV": 0.55}, "HSE06": {"no_value": "It isn't settled in this method."}, "rev-vdW-DF2": {"program": "VASP, shifted towards our DFT code", "charge": 2, "energy_eV": 1.24}, "agreement": {"on_the_sign": "they agree", "spread_eV": 0.69, "spread_as_percent_of_the_mean_size": 77}}, "explaining_quantities": {"about": "These are for the first supercell, and the charges that came out stable, except those whose energy is only an estimate. Each functional relaxes from the last one's structure, and stops once it's predicted to gain under 8 meV more (16 in r²SCAN, after its first step), so distances may be a few hundredths of an Å off its own minimum, or still the last one's. One k-point can split bonds that should be equal, by as much as 6% for a soft centre in a narrow gap, and so a splitting of that size doesn't show a real distortion. A guest's move off its site may be false too. Orbitals are Kohn–Sham ones at the supercell's one k-point, which misses the band edges, and count from that functional's own valence-band top with no correction for the cell's charge, so they aren't transition levels. The nearest atoms needn't all be bonded.", "host_band_edges_on_r²SCAN+rVV10's_structure_with_the_mean_potentials_aligned": {"r²SCAN+rVV10": {"valence_band_top_eV": 0.0, "conduction_band_bottom_eV": 1.06}, "HSE06": {"valence_band_top_eV": -0.24, "conduction_band_bottom_eV": 1.18}}, "host_static_permittivity_in_r²SCAN_principal_values": [12.5, 12.5, 12.5], "r²SCAN+rVV10": {"moments_and_shares": "within VASP's atomic spheres", "by_charge": {"+2": {"nearest_atoms_Å": {"P": [2.5, 2.5, 2.51, 2.51], "In": [3.07, 3.08, 3.08, 3.08, 3.08, 3.1]}, "largest_move_of_a_host_atom_Å": 0.14, "the_cell's_moment_μB": 5, "moment_on_the_guest_μB": 4.13, "highest_filled_orbital": {"eV": -0.11, "percent_on_the_guest": 5}, "lowest_empty_orbital": {"eV": 1.4, "percent_on_the_guest": 64}}, "+1": {"nearest_atoms_Å": {"P": [2.42, 2.46, 2.53, 2.53], "In": [3.01]}, "largest_move_of_a_host_atom_Å": 0.17, "the_cell's_moment_μB": 4, "moment_on_the_guest_μB": 3.65, "highest_filled_orbital": {"eV": 1.35, "percent_on_the_guest": 61}, "lowest_empty_orbital": {"eV": 1.82, "percent_on_the_guest": 48}}}}, "HSE06": {"moments_and_shares": "Hirshfeld's and Voronoi's, in our DFT code", "by_charge": {"+2": {"is_settled": false, "nearest_atoms_Å": {"P": [2.51, 2.51, 2.52, 2.53], "In": [3.07, 3.08, 3.08, 3.08, 3.08, 3.09]}, "largest_move_of_a_host_atom_Å": 0.14, "the_cell's_moment_μB": 5, "moment_on_the_guest_μB": 4.3, "highest_filled_orbital": {"eV": -0.19, "percent_on_the_guest": 2}, "lowest_empty_orbital": {"eV": 2.14, "percent_on_the_guest": 31}}}}, "DD-RSH-CAM": {"moments_and_shares": "Hirshfeld's and Voronoi's, in our DFT code", "by_charge": {"+2": {"is_settled": false, "nearest_atoms_Å": {"P": [2.53, 2.53, 2.54, 2.54], "In": [3.07, 3.08, 3.08, 3.08, 3.08, 3.1]}, "largest_move_of_a_host_atom_Å": 0.14, "the_cell's_moment_μB": 5, "moment_on_the_guest_μB": 4.5, "highest_filled_orbital": {"eV": -0.2, "percent_on_the_guest": 1}, "lowest_empty_orbital": {"eV": 2.28, "percent_on_the_guest": 14}}}}}, "structure": {"host": {"relaxed_in": "r²SCAN+rVV10", "relaxed_by": "our DFT code", "cell": {"a": 5.886}, "sites": [["In", "4a", 0, 0, 0], ["P", "4c", 0.25, 0.25, 0.25]], "starting_structure": "a measured one from the Crystallography Open Database"}, "defect_in_r²SCAN+rVV10": {"supercell_vectors_Å": [[-8.829, 0.0, 8.829], [0.0, 8.829, 8.829], [-8.829, 8.829, 0.0]], "the_16_nearest_atoms_from_the_guest_by_charge_Å": {"+2": [["P", -1.45, 1.43, 1.45], ["P", 1.45, 1.43, -1.45], ["P", -1.44, -1.47, -1.44], ["P", 1.44, -1.47, 1.44], ["In", 0.0, 3.07, 0.0], ["In", 0.0, -0.01, -3.08], ["In", -3.08, -0.01, 0.0], ["In", 3.08, -0.01, 0.0], ["In", 0.0, -0.01, 3.08], ["In", 0.0, -3.1, 0.0], ["P", -1.49, 4.41, -1.49], ["P", 1.5, 4.41, 1.5], ["P", -1.5, 1.47, -4.43], ["P", -4.43, 1.47, -1.49], ["P", 4.43, 1.47, 1.5], ["P", 1.49, 1.47, 4.44]], "+1": [["P", 1.38, -1.44, 1.37], ["P", -1.4, -1.47, -1.39], ["P", 1.48, 1.44, -1.46], ["P", -1.47, 1.45, 1.47], ["In", -0.01, 3.01, 0.0], ["In", 0.01, 0.0, -3.03], ["In", -3.04, 0.0, 0.0], ["In", -0.02, 0.0, 3.04], ["In", 3.05, 0.0, -0.01], ["In", 0.0, -3.12, -0.01], ["P", 1.48, 4.41, 1.48], ["P", -1.49, 4.41, -1.49], ["P", 1.49, 1.47, 4.42], ["P", 4.43, 1.47, 1.49], ["P", -1.49, 1.47, -4.43], ["P", -4.42, 1.47, -1.49]]}}}, "notes": {"on all the methods": ["Charges from +5 to −3 were calculated, in a supercell of 54 atoms whose images lie 12.5 Å apart. There, at one mean-value k-point, away from Γ, VASP relaxed 91 defect structures with PBEsol, and then, with r²SCAN+rVV10, the best at each charge that the defect held. A relaxation stops, often at its first step in the second functional, once it is predicted to gain under 4 meV more in the first or 8 meV in the second (16 after its first step), and that gain is counted. One that runs out of steps may have up to 50 meV left. The size correction (after Kumagai and Oba) uses a static permittivity of 12.5. Of the structures in PBEsol, 36 began from random places, at charges of +2, +1 and 0. Where PBEsol left other forms near the best there, the lowest few were relaxed in r²SCAN+rVV10 too. Last, three in PBEsol began from the best structure of a nearby charge. That stage found no clearly lower state that is counted.", "Only its likeliest places and some random ones were calculated, so a lower one may have been missed.", "A guest that takes a host atom's site, and leaves that atom between the others, can count as this defect too, but the search often misses such forms. The values aren't compared with those of the two as separate defects, which may cost less.", "Only the nearest neighbours are listed, so longer bonds may be left out.", "Every value leaves out spin–orbit coupling, which in r²SCAN+rVV10 narrows the host's gap by 0.03 eV (3%).", "The host was relaxed with its symmetry kept. On a coarser k-mesh that both codes took, VASP's gap with the supercell's PAW files differs from our DFT code's in HSE06 by −0.004 eV (−0.2%), and in DD-RSH-CAM by −0.016 eV (−1.1%).", "DD-RSH-CAM's share of exact exchange comes from the electronic permittivity in r²SCAN, and wasn't made self-consistent. Fitted to the screening in the random-phase approximation on r²SCAN's bands, its inverse range is 1.20 Å⁻¹.", "The search can still miss a lower structure. In 91 settled defects of a random sample, twelve further random starting structures at each charge that they held lowered the least energy at some Fermi level by over 0.1 eV in 11, in r²SCAN's first supercell. The median of those falls was 0.4 eV (17% of the gap), and the largest 1.9 eV. Counting unstable charges too, 27 of 424 states fell by over 0.1 eV. This record's values include no such further random structures.", "To scale any error here, 0.1 eV is 7.1% of this crystal's gap in HSE06. The tests and other runs of ours that the methods' notes cite mostly used earlier builds of the programs."], "on r²SCAN+rVV10": ["Aligned by the mean electrostatic potential, HSE06's valence-band top lies 0.24 eV below r²SCAN+rVV10's, and its conduction-band bottom 0.12 eV above r²SCAN+rVV10's, whose gap is 1.06 eV with the supercell's settings. Unless it is said below, a deep level stays put while those edges move, so its depth changes by that edge's shift.", "With r²SCAN+rVV10, VASP also relaxed the states that are stable or nearly so in a larger supercell, of 128 atoms whose images lie 16.6 Å apart, and corrected them likewise. That changed their energies by −0.03 eV at +2 and +0.10 eV at +1. In that cell they and the perfect crystal were last relaxed with four k-points in place of one, which by itself changed their energies by up to 0.04 eV. The results include those changes, while the structures are the first cell's. Any other charge takes the change of the nearest one that was repeated. Counting from the valence-band top, the first cell alone gave (+2/+1) at 1.27 eV; (+1/0) not settled. A still larger cell might move (+2/+1) by up to as much again, either way.", "The level (+1/0) isn't given: a further electron may well be held like the one before it, but this method can't show how deeply. It isn't known whether the defect can turn negative.", "At a charge of +2, with five unpaired electrons and 93% of the atoms' spin on one Mn, it has 4 P at 2.51 Å. At a charge of +1, with four unpaired electrons and 95% of the atoms' spin on one Mn, it has 4 P at 2.42 to 2.53 Å.", "From its element at 0 K, whatever else that would form, it costs 0.64 eV less.", "Where Mn has a partly filled d or f shell, its levels are less sure, since r²SCAN misplaces such a shell.", "These further numbers aren't settled. By r²SCAN+rVV10's own states, at +5, +4, +3, +2, +1, 0, −1, −2 and −3, (+1/0) lies 0.44 eV inside the conduction band.", "These numbers aren't settled, and are only for information. With the Fermi level at the valence-band top, the formation energy came out at 2.59 eV or less at a charge of 0. A bound isn't a run's energy, but that of the next charge with a weakly bound carrier added.", "With the Fermi level at the valence-band top, the formation energy is 5.38 eV at a charge of −1, 7.74 eV at −2 and 10.72 eV at −3. By these runs those charges are never stable, and in a larger cell the defect may not keep them.", "No formation energy is given at a charge of +5, +4 or +3, where the spin that lay lowest in PBEsol had some of its charge in a band, so that the one that was kept may be an excited state.", "With the Fermi level less than 0.11 eV above the valence-band top its energy is below zero, so it would form until it had pushed the Fermi level back.", "The chemical potentials rest on energies at 0 K in r²SCAN+rVV10, by our DFT code, of the elements, the host and any competing phases, each relaxed within its symmetry and searched for lower magnetic states in small cells. Those phases were picked from lists of known and predicted crystals by earlier calculations and learned potentials' estimates, so one may have been missed. Unmeasured cells that seem to be only the host with a little of the guest weren't counted."], "on HSE06": ["Our DFT code then relaxed the perfect cell and twelve of the defect's structures in HSE06, on the same lattice but without dispersion forces. The perfect cell's atoms hardly moved. The valence-band top is the perfect cell's highest level, moved by HSE06's step from its k-point to the true top, and the gap of 1.4 eV is HSE06's by our DFT code.", "At each structure's end our DFT code searched for a lower electronic state, with the net spin free. The atoms were held in that search, so it can miss a state that is lower only once they have moved. At a charge of +5 it found a state 1.87 eV lower, with a net moment of 4.0 μB, which isn't counted, since a carrier is in a band or a wide orbital there, which gains too much by exchange with itself in so small a cell. At a charge of +4 it found a state 1.73 eV lower, with a net moment of 5.0 μB, which isn't counted, since a carrier is in a band or a wide orbital there, which gains too much by exchange with itself in so small a cell.", "With r²SCAN+rVV10, VASP also relaxed the states that are stable or nearly so in a larger supercell, of 128 atoms whose images lie 16.6 Å apart, and corrected them likewise. That changed their energies by −0.03 eV at +2 and +0.10 eV at +1. In that cell they and the perfect crystal were last relaxed with four k-points in place of one, which by itself changed their energies by up to 0.04 eV. HSE06 wasn't run in that cell, and its energies at those charges are given the same changes. A still larger cell might move a level by up to as much again, either way. Any other charge takes the change of the nearest one that was repeated.", "As the Fermi level rises through the gap, the defect's charge seems to go from +2 to +1, then 0. (+2/+1) isn't settled: at a charge of +1, a further electron may well be held like the one before it, but this method can't show by how much. (+1/0) isn't settled: at a charge of +1, a further electron may well be held like the one before it, but this method can't show by how much. It isn't known whether the defect can turn negative.", "Counting from the valence-band top, the study from r²SCAN+rVV10's energies, in the same gap, has (+2/+1) at 1.40 eV; (+1/0) not settled.", "At a charge of +2, with five unpaired electrons and 86% of the atoms' spin on one Mn, it has 4 P at 2.52 Å.", "In HSE06 some of the charge is in a band at a charge of +3, so that state is left out.", "The defect's own relaxation in HSE06 gained 0.23 eV at +5, 0.11 eV at +4, 0.01 eV at +2, 0.02 eV at +1, 0.02 eV at 0, 0.04 eV at −1, 0.04 eV at −2 and 0.05 eV at −3.", "Where Mn has a partly filled d or f shell, its levels are less sure, since its starting structures and spins come from semilocal functionals, and a hybrid too can misplace such a shell.", "These further numbers aren't settled. By HSE06's own states, at +5, +4, +3, +2, +1, 0, −1, −2 and −3, (+2/+1) lies 0.19 eV inside the conduction band, and (+1/0) lies 0.71 eV inside the conduction band."], "on DD-RSH-CAM": ["Our DFT code then relaxed the perfect cell and 13 of the defect's structures in DD-RSH-CAM, on the same lattice but without dispersion forces. The perfect cell's atoms hardly moved. The valence-band top is the perfect cell's highest level, moved by DD-RSH-CAM's step from its k-point to the true top, and the gap of 1.5 eV is DD-RSH-CAM's by our DFT code. DD-RSH-CAM's share of exact exchange falls from 100% at short range to 10% at long range, which is the inverse of the crystal's electronic permittivity, and is half way between at 0.4 Å.", "At each structure's end our DFT code searched for a lower electronic state, with the net spin free. The atoms were held in that search, so it can miss a state that is lower only once they have moved. At a charge of +1 the state that counts is that search's, with six unpaired electrons, and lies 0.17 eV below the state with four unpaired electrons from which the search began, which is part of its gain on relaxing. At a charge of 0 the state that counts is that search's, with five unpaired electrons, and lies 0.14 eV below the state with three unpaired electrons from which the search began, which is part of its gain on relaxing. At a charge of −3 the state that counts is that search's, with four unpaired electrons, and lies 0.37 eV below the state with two unpaired electrons from which the search began, which is part of its gain on relaxing.", "At a charge of +1 the defect was also relaxed from the structure and spin that it has in HSE06, which gave no clearly lower state that it holds tightly.", "With r²SCAN+rVV10, VASP also relaxed the states that are stable or nearly so in a larger supercell, of 128 atoms whose images lie 16.6 Å apart, and corrected them likewise. That changed their energies by −0.03 eV at +2 and +0.10 eV at +1. In that cell they and the perfect crystal were last relaxed with four k-points in place of one, which by itself changed their energies by up to 0.04 eV. DD-RSH-CAM wasn't run in that cell, and its energies at those charges are given the same changes. A still larger cell might move a level by up to as much again, either way. Any other charge takes the change of the nearest one that was repeated.", "As the Fermi level rises through the gap, the defect's charge seems to go from +2 to +1, then 0. (+2/+1) isn't settled: at a charge of +1, a further electron may well be held like the one before it, but this method can't show by how much. (+1/0) isn't settled: at a charge of +1, a further electron may well be held like the one before it, but this method can't show by how much. It isn't known whether the defect can turn negative.", "Counting from the valence-band top, the study from r²SCAN+rVV10's energies, in HSE06's gap of 1.4 eV, has (+2/+1) at 1.40 eV; (+1/0) not settled. That puts (+2/+1) 0.01 eV below HSE06's conduction-band bottom.", "At a charge of +2, with five unpaired electrons and 90% of the atoms' spin on one Mn, it has 4 P at 2.54 Å and 5 In at 3.08 Å.", "In DD-RSH-CAM some of the charge is in a band at a charge of +5, +4 and +3, so those are left out.", "The defect's own relaxation in DD-RSH-CAM gained 0.02 eV at +2, 0.24 eV at +1, 0.32 eV at 0, 0.15 eV at −1, 0.25 eV at −2 and 0.60 eV at −3.", "Where Mn has a partly filled d or f shell, its levels are less sure, since its starting structures and spins come from semilocal functionals, and a hybrid too can misplace such a shell.", "These further numbers aren't settled. By DD-RSH-CAM's own states, at +5, +4, +3, +2, +1, 0, −1, −2 and −3, (+2/+1) lies 0.41 eV inside the conduction band, and (+1/0) lies 0.77 eV inside the conduction band. The energy of so spread an electron depends on the cell. At its one k-point, the perfect crystal's lowest empty level lies 1.21 eV above the conduction-band bottom, and the electron gains up to 0.17 eV by exchange with itself."]}, "run_times": ["HSE06 single point, with a search for lower states, in our DFT code (54 atoms): 11 s on one H100.", "HSE06 relaxation, with a search for lower states, in our DFT code (54 atoms): 14 s on one H200.", "HSE06 band edges of the host in our DFT code (2 atoms): 5 s on 16 vCPUs (AMD EPYC).", "HSE06 relaxation, with a search for lower states, in our DFT code, 12 runs (55 atoms): 334 to 2,509 s each on 8 vCPUs (AMD EPYC, Intel Xeon).", "DD-RSH-CAM single point, with a search for lower states, in our DFT code (54 atoms): 20 s on one H200.", "DD-RSH-CAM relaxation, with a search for lower states, in our DFT code (54 atoms): 10 s on one H200.", "DD-RSH-CAM band edges of the host in our DFT code (2 atoms): 7 s on 16 vCPUs (AMD EPYC).", "DD-RSH-CAM relaxation, with a search for lower states, in our DFT code, 14 runs (54 to 55 atoms): 399 to 1,956 s each on 8 vCPUs (AMD EPYC, Intel Xeon).", "HSE06 single point of a reference in our DFT code (29 atoms): 716 s on 8 vCPUs (AMD EPYC).", "r²SCAN+rVV10 single point, with a search for lower states, in our DFT code, 3 runs (54 to 55 atoms): 33 to 106 s each on 8 vCPUs (AMD EPYC, Intel Xeon).", "r²SCAN+rVV10 single point of a reference in our DFT code (29 atoms): 79 s on 8 vCPUs (AMD EPYC)."]}